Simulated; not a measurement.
{"formula": "SrRuZn3", "space_group": "C2/m", "property": "optical response and colour of a metal", "method": {"name": "r²SCAN", "program": "dft", "known_error": "In our tests on 21 metals, its reflectance near 633 nm missed the measured one by 4 percentage points in the median, but by 19 to 28 in copper, TiN and AuAl₂, and in an earlier test by 38 in VN."}, "notes": ["The spectrum is that of independent particles, without local fields or spin–orbit coupling. The free electrons' damping isn't calculated, but taken as 0.1 eV. The transitions between bands are smeared by 0.1 eV, and their lifetimes, which would smooth peaks and dips, are left out.", "A reflectance is a flat surface's at normal incidence, and the colour is that of its mirror reflection in daylight. They and ε are means over polarisations. The film is free-standing and has that mean ε, and the sunlight is AM1.5G. The sphere is far smaller than the wavelength, and a value for a range is a mean over photon energy.", "The lowest plasmon is taken as the first energy at which ε₁ rises through zero with an ε₂ under 2, or under 5 if that zero is sharp. The strongest peak of energy loss can lie far higher. Over 8 eV ε₁ often grazes zero, so the plasmon can be many eV wide, and another zero could have counted. Its energy hasn't been tested against measurement."], "values": {"unscreened_plasma_energy_of_free_electrons_eV": 1.83, "least_unscreened_plasma_energy_over_polarisations_eV": 1.44, "polarisation_of_plasmon_and_onset": "in the direction in which the crystal conducts best", "lowest_plasmon_eV": 12.54, "interband_onset_eV": null, "reflectance_percent": {"450 nm": 48, "550 nm": 50, "633 nm": 50, "650 nm": 50}, "permittivity_at_633_nm": {"ε1": 0.93, "ε2": 16}, "interband_ε2": {"0.5 eV": 57, "0.75 eV": 36, "1 eV": 25, "1.25 eV": 23, "1.5 eV": 21, "2 eV": 16, "3 eV": 11, "5 eV": 5.8}, "colour_CIELAB": {"L*": 76, "a*": 0, "b*": 1, "C*": 1}, "sunlight_absorbed_by_an_opaque_piece_percent": 47, "daylight_through_a_10_nm_film_percent": 29, "width_of_hyperbolic_range_eV": 0.0, "absorption_of_a_small_sphere_in_water_um2_per_um3": {"400 to 700 nm": 18, "700 to 1350 nm": 5.8}, "mean_interband_ε2_from_800_to_2500_nm": 30}, "structure": {"cell": {"a": 12.256, "b": 6.229, "c": 5.115, "beta": 93.2}, "sites": [["Sr", "4i", 0.1475, 0, 0.4981], ["Ru", "4i", 0.3935, 0, 0.1942], ["Zn", "4e", 0.25, 0.25, 0], ["Zn", "4g", 0, 0.1985, 0], ["Zn", "4i", 0.4008, 0, 0.6829]], "relaxed_in": "r²SCAN", "starting_structure": "a calculated one from the Alexandria database"}, "ground_state": {"method": "r²SCAN", "program": "dft", "energy_above_hull_meV_per_atom": 43, "magnetic_order": "none"}, "notes_on_the_results": {"notes": ["The free electrons' plasma energy is 1.83 eV (2.1 along b, 1.9 at 37° from c and 1.4 at 41° from a). The plasmon is given for light polarised in the direction in which the crystal conducts best. That polarisation's ε₁ first rises through zero at 0.28 eV, but with an ε₂ of 123 that is too damped to count as a plasmon. The lowest zero that is sharp, or has little loss, is the plasmon at 12.54 eV.", "For light polarised in the direction in which the crystal conducts best, the ε₂ of the transitions between bands is already over 1 at 0.3 eV, the lowest energy that is looked at, so no onset is given. A clear window, in which it stays under 1 just above the plasmon, is looked for only where the plasmon lies under 5 eV.", "At 633 nm, by axis, ε is −4.5 + 19i at 22° from c, 1.1 + 14i along b and 6.2 + 16i at 19° from a. Depending on the polarisation, the reflectance runs from 45 to 58%, a contrast of 13 points.", "The absorption of a small sphere of it in water has no strong, clear peak between 0.5 and 5 eV, but rises to 73 μm² per μm³ by 5 eV. The sphere's plasmon needs ε₁ near −3.5 and a small ε₂.", "From 0.46 eV to 2.86 eV, ε₁ is negative for one polarisation and positive for another, and that is the widest of several such stretches. But to count as hyperbolic it has to be larger in size than ε₂ in both, and no such range is 0.05 eV wide. Within that stretch it comes nearest at 0.80 eV, where ε is −18 + 35i along b and 16 + 30i along a."]}, "run_times": {"this_property": ["r²SCAN single point with independent-particle optics (10 atoms, 336 k-points, 168-point k-mesh for the optics, 140 bands, k·p interpolation between the k-points): 41 s on 16 vCPUs (AMD EPYC)."]}}